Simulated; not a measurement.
{"formula": "Li3Y2NpS6", "space_group": "C2/m", "property": "magnetic ground state among collinear orders", "method": {"name": "r²SCAN", "program": "dft", "known_error": "On compounds of Ce, Yb and the actinides in our tests, it told rightly whether a magnet has a net moment or is an antiferromagnet in 29 of 41, and gave moments to 30 of 43 that have no magnetic order."}, "notes": ["The moments are spins alone, and a site's is that within a sphere whose radius is about 0.4 of its atom's shortest bond.", "The values with spin–orbit coupling rest on a further run, with no atom moved and the spins started along c. All the others leave it out. A small change in an actinide's spin doesn't show that the coupling matters little.", "A partly filled 5f shell has several states in r²SCAN, and a calculation can end in one that is up to 0.1 eV per atom above the lowest, with another gap and another ranking of the magnetic orders.", "The moments on neptunium are the spins alone, without the orbital moment, which opposes the spin and is usually as large or larger. The real moments on neptunium, and their order, may be quite different, or they may vanish.", "This is the lowest state found from six collinear starts.", "r²SCAN puts the filled 5f levels of neptunium too high and the empty ones too low, so the real gap may be much wider than r²SCAN's.", "With spin–orbit coupling a gap in r²SCAN is usually too narrow, so it needn't be nearer the real one than the gap without."], "structure": {"cell": {"a": 6.846, "b": 11.867, "c": 6.575, "beta": 110.23}, "sites": [["Li", "2a", 0, 0, 0], ["Li", "4g", 0, 0.3285, 0], ["Y", "4h", 0, 0.1663, 0.5], ["Np", "2d", 0, 0.5, 0.5], ["S", "4i", 0.2434, 0, 0.7512], ["S", "8j", 0.2468, 0.17, 0.2495]], "relaxed_in": "r²SCAN", "starting_structure": "a calculated one from the Alexandria database"}, "values": {"magnetic_order": "antiferromagnetic", "kind_of_order_is_decided_in_this_method": null, "net_moment_μB_per_formula_unit": 0.0, "site_moments_μB": {"Np": [3.59, -3.59]}, "with_spin_orbit": {"sizes_of_spin_moments_μB": {"Np": 3.45}}, "without_it_on_the_same_k_points": {"sizes_of_spin_moments_μB": {"Np": 3.59}}, "list_of_orders": null}, "ground_state": {"method": "r²SCAN", "program": "dft", "energy_above_hull_meV_per_atom": 13}, "notes_on_the_results": {"notes": ["Spins are opposed in all of the Np–Np pairs at 6.57 Å and in 2/3 at 6.85 Å. With its spins parallel, the net moment is 4.00 μB per formula unit, which counts the spin outside the spheres too.", "The runs that ranked the magnetic orders may have filled the f orbitals differently, so their differences in energy aren't given. Another order may be as low or lower, so the one that is given isn't established.", "A run with spin–orbit coupling can settle in several states, so it was started both afresh and from the saved density of a run without the coupling. The start from the density gives the values with the coupling, since it ended 14 meV per Np atom below the fresh start, which had a gap of 0.71 eV. These starts can't rule out a still lower state. Each run that read the density was on the DFT code, and its time includes a repeat of the run that saved it."]}}